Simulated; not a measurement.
{"material": "amorphous Ti₀.₆Al₀.₄O₁.₈ on Si", "family": "amorphous insulators on silicon, germanium and other cubic channels", "design": {"channel": "Si", "host": "Ti", "guest": "Al", "share": 0.4, "nitrogen": 0}, "what": "one cell of amorphous Ti₀.₆Al₀.₄O₁.₈", "formula": "Al16Ti24O72", "method": "Quenched from the melt with the learned potential PET-MAD, which also gave the vibrations, and relaxed with its cell in r²SCAN (our DFT code). The gap with vibrations is from one snapshot, so its difference from the gap at rest is noisy. A gap is at Γ. It passes over one filled level for every 20 anions, and up to as many empty ones that are spread over fewer than ten atoms. The optical permittivity is from r²SCAN in VASP.", "check_against_measurements": {"summary": "This method failed its check, against internal photoemission from one group on 12 channels and photoemission from seven groups on silicon. Between channels, a change in the insulator's conduction edge over the channel's valence edge was 0.68 eV off (root mean square), where 0.5 was allowed and predicting no change gives 0.70. A change of insulator was 0.69 eV off for electrons, against 0.64, and 0.87 for holes, against 0.92. Without silica, both were about twice as far off as predicting no change. Against internal photoemission, the conduction edges of insulators other than silica lay 0.5 eV too low on silicon, on average, and 0.5 eV too high on germanium. Barriers for holes were 0.7 eV too high on average, and Al₂O₃'s and HfO₂'s on silicon 0.9 to 2.3 eV too high. Nine of the alloy channels weren't compared, SiGe among them. The channel's gap, which the barrier for electrons subtracts, is unchecked, as are the density, the permittivity and the bonds.", "properties": {}}, "caveats": ["By our own rule, a cell is partly crystallised if its cations' strongest Bragg peak is over half a perfect crystal's. Glassy ones have 0.15 to 0.4 of it, and some lie between.", "The hybrid's gaps of these glasses can miss those of real films by about 2 eV either way. Silica's is 9.9 eV against a measured 8.9 (Afanas'ev and Stesmans, 2000)."], "quench_ps": 13.8, "partly_crystallised": false, "density_g_cm3": 3.011, "optical_permittivity_zz": 3.626, "gap_ev": {"r2scan": 3.417, "hse06": 4.922, "dielectric_dependent_pbe0": 5.929, "dielectric_dependent_pbe0_with_vibrations": 5.394}, "cations": {"Al": {"anions_around": 4.438, "median_bond_angstrom": 1.786}, "Ti": {"anions_around": 4.917, "median_bond_angstrom": 1.878}}, "largest_force_left_ev_angstrom": 0.048, "structure_from_learned_potential": {"lattice_angstrom": [[11.49, 0.0, 0.0], [0.0, 11.49, 0.0], [0.0, 0.0, 11.49]], "sites_fractional": [["O", 0.0453, 0.4853, 0.6064], ["Al", 0.2476, 0.6823, 0.7851], ["Al", 0.4991, 0.6047, 0.8887], ["Al", 0.5178, 0.411, 0.2736], ["Ti", 0.0446, 0.1958, 0.9056], ["O", 0.9364, 0.528, 0.8502], ["O", 0.9464, 0.8722, 0.6001], ["O", 0.2828, 0.0924, 0.7506], ["Ti", 0.5834, 0.6974, 0.1789], ["O", 0.0547, 0.6804, 0.7456], ["O", 0.24, 0.6827, 0.3949], ["Ti", 0.3212, 0.7702, 0.509], ["Al", 0.6952, 0.4686, 0.4738], ["O", 0.3454, 0.3338, 0.7992], ["O", 0.8612, 0.6853, 0.9976], ["O", 0.4564, 0.3336, 0.3996], ["O", 0.601, 0.6832, 0.336], ["O", 0.2437, 0.2716, 0.2692], ["O", 0.1822, 0.8853, 0.269], ["Al", 0.3945, 0.1972, 0.7506], ["Ti", 0.285, 0.3882, 0.363], ["Ti", 0.9058, 0.6899, 0.8301], ["Al", 0.326, 0.53, 0.1166], ["Al", 0.4541, 0.9555, 0.1663], ["O", 0.1461, 0.4798, 0.3579], ["O", 0.1049, 0.0705, 0.5449], ["Ti", 0.875, 0.6806, 0.157], ["O", 0.5576, 0.5302, 0.1625], ["O", 0.7208, 0.9129, 0.4916], ["Al", 0.8178, 0.4216, 0.29], ["O", 0.7533, 0.3337, 0.7718], ["Ti", 0.0588, 0.5027, 0.7627], ["O", 0.963, 0.9174, 0.3732], ["O", 0.3535, 0.8729, 0.6524], ["O", 0.9608, 0.8406, 0.8764], ["O", 0.8525, 0.0967, 0.5734], ["Ti", 0.7239, 0.0246, 0.0809], ["O", 0.1064, 0.3407, 0.8494], ["Ti", 0.7486, 0.2815, 0.9269], ["O", 0.2261, 0.4219, 0.0696], ["Ti", 0.6093, 0.376, 0.7392], ["O", 0.5843, 0.1245, 0.4766], ["Ti", 0.1739, 0.7293, 0.2498], ["Ti", 0.5662, 0.7242, 0.4845], ["O", 0.589, 0.6754, 0.9901], ["O", 0.6644, 0.4165, 0.3323], ["O", 0.3433, 0.0714, 0.5234], ["O", 0.4007, 0.0294, 0.2887], ["Ti", 0.3095, 0.0785, 0.9364], ["Ti", 0.901, 0.6067, 0.5188], ["O", 0.4336, 0.6537, 0.5164], ["O", 0.7251, 0.3823, 0.0436], ["O", 0.2782, 0.2242, 0.9934], ["O", 0.0699, 0.221, 0.0856], ["O", 0.8422, 0.54, 0.2009], ["Ti", 0.1662, 0.5474, 0.4974], ["O", 0.4993, 0.2551, 0.6612], ["O", 0.7291, 0.7687, 0.1456], ["O", 0.7439, 0.7269, 0.8226], ["O", 0.7065, 0.9163, 0.9627], ["O", 0.5981, 0.0122, 0.1635], ["O", 0.9001, 0.235, 0.9429], ["O", 0.262, 0.6641, 0.1393], ["O", 0.8418, 0.6344, 0.6654], ["O", 0.2128, 0.7926, 0.887], ["O", 0.1241, 0.9185, 0.7098], ["O", 0.0658, 0.1109, 0.3034], ["Al", 0.8631, 0.8554, 0.4683], ["Ti", 0.1039, 0.8985, 0.8702], ["Ti", 0.5656, 0.4099, 0.0456], ["O", 0.3715, 0.4777, 0.2568], ["O", 0.2284, 0.6879, 0.6272], ["O", 0.8465, 0.4717, 0.4395], ["O", 0.4041, 0.6846, 0.8004], ["O", 0.3658, 0.9946, 0.0478], ["O", 0.8864, 0.2929, 0.2583], ["Al", 0.2082, 0.2772, 0.1235], ["Ti", 0.706, 0.0483, 0.5655], ["Ti", 0.4521, 0.0207, 0.4303], ["Ti", 0.2547, 0.3945, 0.9016], ["O", 0.4745, 0.8039, 0.1722], ["O", 0.0011, 0.1151, 0.7765], ["O", 0.1418, 0.0426, 0.9395], ["O", 0.5097, 0.8949, 0.8505], ["O", 0.6547, 0.0374, 0.7155], ["O", 0.6454, 0.3625, 0.5658], ["O", 0.4165, 0.5056, 0.9809], ["O", 0.6844, 0.135, 0.9667], ["O", 0.021, 0.7112, 0.2053], ["O", 0.86, 0.0629, 0.1514], ["Al", 0.5344, 0.2693, 0.5129], ["Al", 0.0868, 0.7857, 0.613], ["Al", 0.7179, 0.7596, 0.9737], ["Ti", 0.1032, 0.9754, 0.3788], ["O", 0.1867, 0.8791, 0.507], ["O", 0.041, 0.6795, 0.5037], ["O", 0.5146, 0.3139, 0.1492], ["O", 0.4644, 0.1198, 0.8671], ["O", 0.6602, 0.5951, 0.547], ["O", 0.5725, 0.3359, 0.8911], ["Al", 0.247, 0.9946, 0.6256], ["Al", 0.4655, 0.8122, 0.7334], ["O", 0.2774, 0.4421, 0.5223], ["O", 0.8323, 0.713, 0.4284], ["Al", 0.6854, 0.6534, 0.6955], ["Ti", 0.5967, 0.0188, 0.8594], ["Ti", 0.965, 0.1722, 0.2022], ["Ti", 0.9893, 0.0342, 0.6389], ["O", 0.2112, 0.5372, 0.8306], ["O", 0.5887, 0.7694, 0.6529], ["O", 0.5948, 0.5401, 0.7743], ["O", 0.4612, 0.8595, 0.4515]]}, "structure_after_r2scan": {"lattice_angstrom": [[11.506, 0.066, -0.289], [0.066, 11.295, -0.32], [-0.289, -0.32, 11.611]], "sites_fractional": [["O", 0.0657, 0.4558, 0.6251], ["Al", 0.244, 0.6825, 0.7852], ["Al", 0.5063, 0.5998, 0.8678], ["Al", 0.5034, 0.3723, 0.2819], ["Ti", 0.0477, 0.2095, 0.9145], ["O", 0.936, 0.5336, 0.8467], ["O", 0.9413, 0.8656, 0.5953], ["O", 0.2885, 0.0871, 0.7467], ["Ti", 0.5786, 0.7052, 0.1666], ["O", 0.0611, 0.6831, 0.7486], ["O", 0.2233, 0.6744, 0.3955], ["Ti", 0.3118, 0.7576, 0.5088], ["Al", 0.6897, 0.4577, 0.4664], ["O", 0.3265, 0.3293, 0.7821], ["O", 0.8648, 0.6903, 0.9984], ["O", 0.4577, 0.2994, 0.4021], ["O", 0.5901, 0.6892, 0.3241], ["O", 0.2621, 0.2648, 0.26], ["O", 0.1769, 0.8991, 0.2881], ["Al", 0.3956, 0.197, 0.7446], ["Ti", 0.2846, 0.3758, 0.3758], ["Ti", 0.9095, 0.6953, 0.8276], ["Al", 0.3447, 0.5431, 0.162], ["Al", 0.4773, 0.9819, 0.1629], ["O", 0.1423, 0.4516, 0.3765], ["O", 0.0921, 0.0731, 0.5566], ["Ti", 0.872, 0.6805, 0.1566], ["O", 0.5, 0.5508, 0.1386], ["O", 0.7082, 0.8899, 0.4924], ["Al", 0.8028, 0.4195, 0.2748], ["O", 0.7627, 0.3261, 0.7783], ["Ti", 0.0646, 0.4909, 0.7778], ["O", 0.9483, 0.9348, 0.3766], ["O", 0.3494, 0.8699, 0.647], ["O", 0.964, 0.8473, 0.8825], ["O", 0.8379, 0.0821, 0.5801], ["Ti", 0.7393, 0.0352, 0.0813], ["O", 0.1065, 0.3485, 0.8637], ["Ti", 0.7509, 0.2923, 0.9363], ["O", 0.2605, 0.435, 0.0798], ["Ti", 0.6209, 0.3721, 0.7374], ["O", 0.5732, 0.1023, 0.4916], ["Ti", 0.1693, 0.7403, 0.2597], ["Ti", 0.5594, 0.7253, 0.4734], ["O", 0.5954, 0.6672, 0.9799], ["O", 0.6501, 0.4119, 0.3201], ["O", 0.3172, 0.0655, 0.5134], ["O", 0.4124, 0.0409, 0.285], ["Ti", 0.319, 0.0848, 0.9279], ["Ti", 0.8824, 0.6108, 0.5049], ["O", 0.4328, 0.647, 0.5048], ["O", 0.7096, 0.3946, 0.0583], ["O", 0.2885, 0.2375, 0.9831], ["O", 0.0864, 0.2312, 0.088], ["O", 0.8328, 0.5416, 0.1993], ["Ti", 0.162, 0.5236, 0.5216], ["O", 0.5043, 0.2529, 0.6649], ["O", 0.7278, 0.7685, 0.1441], ["O", 0.7455, 0.7304, 0.8206], ["O", 0.7028, 0.918, 0.9698], ["O", 0.6213, 0.038, 0.1713], ["O", 0.9045, 0.2551, 0.9574], ["O", 0.2712, 0.6764, 0.1631], ["O", 0.8432, 0.6438, 0.6584], ["O", 0.2244, 0.804, 0.8865], ["O", 0.1185, 0.9189, 0.7123], ["O", 0.0647, 0.1268, 0.3157], ["Al", 0.8569, 0.8595, 0.4612], ["Ti", 0.1074, 0.9043, 0.8709], ["Ti", 0.5509, 0.4152, 0.04], ["O", 0.3796, 0.4734, 0.2938], ["O", 0.2268, 0.6768, 0.6255], ["O", 0.8377, 0.464, 0.4287], ["O", 0.4037, 0.6824, 0.79], ["O", 0.3898, 0.0189, 0.0429], ["O", 0.8772, 0.2906, 0.2405], ["Al", 0.2287, 0.2882, 0.1175], ["Ti", 0.6952, 0.0263, 0.5771], ["Ti", 0.4332, 0.0147, 0.43], ["Ti", 0.2826, 0.4058, 0.9055], ["O", 0.4881, 0.8269, 0.1571], ["O", 0.9941, 0.1169, 0.7861], ["O", 0.1535, 0.0526, 0.9374], ["O", 0.503, 0.8972, 0.8504], ["O", 0.6545, 0.0243, 0.7262], ["O", 0.6493, 0.3557, 0.5612], ["O", 0.4282, 0.4898, 0.9341], ["O", 0.6953, 0.1428, 0.9691], ["O", 0.0187, 0.7125, 0.2101], ["O", 0.8891, 0.0581, 0.1346], ["Al", 0.5377, 0.2547, 0.5205], ["Al", 0.0798, 0.7777, 0.6132], ["Al", 0.7204, 0.7579, 0.9723], ["Ti", 0.091, 0.9896, 0.3925], ["O", 0.1712, 0.8704, 0.5134], ["O", 0.0326, 0.6537, 0.5134], ["O", 0.4984, 0.3162, 0.1368], ["O", 0.4713, 0.1308, 0.8635], ["O", 0.6683, 0.5981, 0.5308], ["O", 0.5824, 0.3402, 0.885], ["Al", 0.238, 0.9889, 0.6241], ["Al", 0.4618, 0.8095, 0.7296], ["O", 0.2906, 0.4325, 0.5346], ["O", 0.8368, 0.7152, 0.4038], ["Al", 0.6884, 0.6577, 0.6864], ["Ti", 0.5948, 0.0196, 0.8651], ["Ti", 0.9797, 0.1802, 0.1965], ["Ti", 0.9826, 0.0318, 0.6481], ["O", 0.2134, 0.5429, 0.8412], ["O", 0.5825, 0.7687, 0.6483], ["O", 0.6043, 0.5402, 0.7567], ["O", 0.443, 0.8531, 0.4448]]}, "run_times": ["r²SCAN and HSE06 on the channel's crystal in our DFT code (8 atoms): 26 s on 16 vCPUs (Intel Xeon).", "melt, quench and vibrations of the glass with PET-MAD, 6 runs (112 atoms): 2,667 to 2,996 s each on 4 vCPUs (AMD EPYC).", "r²SCAN relaxation of the glass in our DFT code, 6 runs (112 atoms): 187 to 575 s each on 16 vCPUs (AMD EPYC, Intel Xeon).", "levels of the glass in our DFT code, once with HSE06 and twice with dielectric-dependent PBE0, 6 runs (112 atoms): 313 to 1,207 s each on 16 vCPUs (AMD EPYC, Intel Xeon).", "melt and quench of the insulator on the channel with PET-MAD, 10 runs (230 atoms): 510 to 1,235 s each on 16 vCPUs (AMD EPYC, Intel Xeon).", "r²SCAN relaxation of the stack in our DFT code, 10 runs (230 atoms): 140 to 668 s each on 16 vCPUs (AMD EPYC, Intel Xeon)."]}